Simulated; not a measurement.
{"formula": "CaO", "space_group": "Fm-3m", "property": "point defect", "of": {"defect": "interstitial Ca"}, "method": {"name": "r²SCAN supercell at one k-point, searched from several starting structures in PBEsol, relaxed in VASP, given its energies by single points in our DFT code, corrected for its size, and set against HSE06's band edges", "program": "VASP 6.6.1 for the supercells' structures, with our DFT code for their energies, our DFT code for the band edges and the permittivity, and pydefect 0.10.1 for the correction", "known_error": "This sort of defect wasn't checked systematically, but donors' levels deeper than 0.1 eV were 0.4 eV from measured ones on average, and anion vacancies' 0.6 eV; formation energies were 0.5 eV off for Schottky and Frenkel pairs, nearly all in halides, and a like calculation of neutral oxygen vacancies was 0.8 eV off. All those tests but the oxygen vacancies' had VASP's energies for the supercells, and not our DFT code's. The cells weren't relaxed again in our DFT code, which would usually change the energies only slightly."}, "notes": ["Charges from +2 to 0 were calculated, in a supercell of 54 atoms whose images lie 10.2 Å apart. There, at one mean-value k-point, away from Γ, VASP relaxed three defect structures with PBEsol, and then, with r²SCAN, the best at each charge that the defect held. A relaxation stops, often at its first step in the second functional, once it is predicted to gain under 4 meV more in the first or 8 meV in the second, and that gain is counted. One that runs out of steps may have up to 50 meV left. The size correction (after Kumagai and Oba) uses a static permittivity of 14.0.", "The remaining notes are on the crystal's structure and ground state.", "The gap in r²SCAN is typically 20 to 30% too narrow, by our tests."], "caution": "Some of these results are doubtful; see the notes after them.", "structure": {"cell": {"a": 4.795}, "sites": [["Ca", "4a", 0, 0, 0], ["O", "4b", 0.5, 0.5, 0.5]], "relaxed_in": "r²SCAN", "starting_structure": "a measured one from the Crystallography Open Database"}, "values": {"host_band_gap_eV": 5.31, "stable_charges": [2, 1, 0], "further_charges_may_be_stable": true, "transition_levels": [{"charges": "+2/+1", "above_valence_band_eV": 5.15, "below_conduction_band_eV": 0.16, "kind": "shallow donor"}, {"charges": "+1/0", "above_valence_band_eV": 5.27, "below_conduction_band_eV": 0.04, "kind": "shallow donor"}], "formation_energy_with_fermi_level_at_valence_band_top_eV": {"+2": -1.42, "+1": 3.73, "0": 9.01}, "formation_energy_with_fermi_level_in_mid_gap_eV": 3.89, "growth_for_these_energies": {"favours_the_defect": "most", "chemical_potentials_from_elements_at_0_K_eV": {"Ca": 0.0}, "in_equilibrium_with": ["elemental Ca"]}, "opposite_growth": {"chemical_potentials_from_elements_at_0_K_eV": {"Ca": -5.34}, "in_equilibrium_with": ["O₂ gas at 1000 K and 1 bar"], "adds_to_formation_energy_eV": 5.34}}, "ground_state": {"method": "r²SCAN", "program": "our DFT code", "energy_above_hull_meV_per_atom": 0, "magnetic_order": "none"}, "notes_on_the_results": {"notes": ["Aligned by the mean electrostatic potential, HSE06's valence-band top lies 0.72 eV below r²SCAN's, and its conduction-band bottom 0.40 eV above r²SCAN's, whose gap is 4.19 eV with the supercell's settings. Unless it is said below, a deep level stays put while those edges move, so its depth changes by that edge's shift.", "The formation energies and levels are from single points in our DFT code with r²SCAN, at the same k-point, on the structures that VASP relaxed: the perfect cell's and the defect's at charges of +2 and 0. The elements' energies are our DFT code's too, as the chemical potentials are. The structures, the spins, the orbitals that decide which states count and the band masses are VASP's. So are r²SCAN's own gap and band edges above.", "The level (+2/+1) is shallow: no deeper state of its electron was found by a search that began in PBEsol, and a hydrogen-like model with a calculated band mass of 0.56 free-electron masses binds it by roughly 0.16 eV. The level (+1/0) is shallow: no deeper state of its electron was found by a search that began in PBEsol, and a hydrogen-like model with a calculated band mass of 0.56 free-electron masses binds it by roughly 0.039 eV.", "At a charge of +2, it has 4 O at 2.12 Å and 4 Ca at 2.48 Å.", "No run was made at a negative charge, since the search stops where PBEsol shows no level of the defect's own for more electrons, so such a state isn't ruled out.", "O₂ is taken as no richer than at 1000 K and 1 bar, and all else is at 0 K. With the Fermi level less than 0.71 eV above the valence-band top its energy is below zero, so it would form until it had pushed the Fermi level back.", "Only the nearest neighbours are listed, so longer bonds may be left out. HSE06 often makes so wide a gap too narrow, by a few tenths of an eV or, in the widest, by over 2 eV, so levels may lie further from one edge or both than is given, and one just inside the true gap may be missed. The edges' error also passes into the formation energies of charged states, and of those with a shallow or localised carrier."]}, "run_times": {"this_property": ["Our DFT code, r²SCAN single point, 4 runs: from 4 s (2 atoms, 7×7×7 k-mesh) to 29 s (55 atoms, 1 k-point, charged cell) on 4 vCPUs (Intel Xeon), summing to 71 s.", "Our DFT code, HSE06 single point (2 atoms, 6×6×6 k-mesh): 2 s on 16 vCPUs (Intel Xeon).", "Our DFT code, r²SCAN single point with band energies (2 atoms, 9×9×9 k-mesh, bands at 4 k-points): 4 s on 4 vCPUs (Intel Xeon).", "Our DFT code, r²SCAN DFPT Γ-point phonons, permittivity and Born charges with their ground state (2 atoms, 7×7×7 k-mesh, 7×7×7 k-mesh for the density and further k-points of its own for the field's response): 7 s on 4 vCPUs (Intel Xeon).", "pydefect, finite-size charge corrections, 4 runs: 2 to 3 s each on 4 vCPUs (Intel Xeon), summing to 9 s.", "Its runs, timed or not, include those on the perfect crystal, and any on an element, but not those behind its hull of competing phases."]}}